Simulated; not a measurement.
{"material": "amorphous As₃₄Ge₁₅Se₅₁", "nominal_atomic_percent": {"As": 34.0, "Ge": 15.0, "Se": 51.0}, "how_its_cells_were_made": "A learned potential (a NEP) cooled 6 melts of about 100 atoms (starting temperature 1200 K) at 0.7 K/ps, under 0.3 GPa, and another, PET-MAD, annealed them. VASP, in r²SCAN+rVV10 without spin, then relaxed each glass's atoms and volume at 0 K. The melts were cooled under a load, which was chosen to bring six trial glasses near their measured densities. So fast a quench leaves more disorder than a real glass has, and the composition may really crystallise or unmix.", "cell": "Number 2 of 6. One cell's values scatter about the glass's.", "atoms_in_the_cell": {"As": 34, "Ge": 15, "Se": 51}, "structure": {"method": "A learned potential's quench, last relaxed in r²SCAN+rVV10 by our DFT code.", "cubic_cell_side_angstrom": 14.19, "positions_angstrom": {"As": [[7.97, 11.92, 7.38], [7.31, 2.24, 12.96], [6.34, 9.78, 13.94], [8.52, 10.16, 0.92], [3.27, 10.97, 7.46], [5.57, 10.21, 9.78], [2.39, 12.49, 11.0], [5.51, 0.61, 12.28], [12.02, 4.92, 14.09], [4.42, 1.45, 2.74], [13.79, 10.84, 2.3], [2.15, 13.16, 1.45], [8.0, 10.32, 9.3], [11.98, 4.76, 5.89], [0.94, 2.88, 7.19], [2.12, 8.43, 10.46], [1.58, 10.41, 3.78], [9.02, 13.17, 12.37], [0.13, 5.72, 0.48], [10.29, 12.53, 10.22], [0.1, 5.21, 6.72], [7.92, 8.15, 8.14], [2.83, 3.84, 12.28], [11.55, 1.18, 6.28], [6.56, 4.06, 6.52], [13.82, 3.06, 9.3], [8.24, 9.13, 5.84], [9.69, 10.84, 13.04], [6.97, 2.22, 9.11], [1.53, 7.98, 3.51], [4.29, 4.32, 0.07], [5.15, 11.14, 2.49], [2.84, 10.76, 1.71], [4.02, 6.1, 4.22]], "Ge": [[13.54, 0.27, 3.26], [0.82, 9.99, 12.91], [8.3, 1.99, 3.05], [13.57, 13.25, 9.06], [8.67, 6.88, 13.68], [4.25, 3.18, 6.47], [5.72, 7.82, 1.15], [5.49, 0.19, 4.61], [10.33, 13.12, 1.78], [11.45, 3.19, 2.24], [0.19, 2.24, 14.13], [13.41, 7.9, 4.34], [1.77, 10.67, 9.42], [11.12, 6.97, 6.67], [11.48, 6.51, 12.19]], "Se": [[12.02, 14.15, 10.61], [6.74, 12.75, 11.8], [10.09, 7.27, 8.77], [13.05, 2.25, 4.51], [4.95, 1.48, 10.18], [9.26, 5.26, 12.13], [4.89, 12.07, 4.7], [12.07, 9.58, 3.35], [7.88, 0.47, 4.82], [9.65, 7.5, 4.87], [5.25, 8.77, 3.31], [3.87, 6.7, 0.04], [13.71, 5.45, 9.06], [1.08, 5.43, 12.43], [8.14, 12.27, 2.05], [2.59, 7.47, 5.62], [2.9, 3.81, 8.32], [0.92, 3.76, 1.59], [13.27, 0.35, 0.92], [0.46, 12.28, 12.54], [6.09, 4.29, 12.59], [12.59, 2.97, 12.79], [6.27, 2.77, 2.07], [7.28, 8.31, 12.31], [6.14, 6.1, 5.38], [7.52, 6.34, 1.52], [6.41, 4.57, 8.88], [2.08, 1.58, 12.9], [4.53, 13.73, 1.26], [1.58, 13.76, 3.78], [11.47, 11.88, 0.07], [8.53, 2.15, 10.92], [3.16, 3.84, 4.47], [9.47, 3.93, 3.58], [12.48, 5.79, 3.72], [13.13, 8.3, 6.66], [9.82, 1.26, 1.27], [4.81, 12.31, 8.81], [13.63, 10.9, 8.93], [3.11, 9.54, 12.41], [12.96, 13.52, 6.76], [11.63, 13.05, 3.81], [11.66, 2.73, 8.12], [4.34, 0.79, 6.6], [4.67, 9.02, 7.83], [1.53, 14.15, 9.44], [10.73, 7.87, 0.03], [14.06, 9.09, 0.66], [9.84, 10.86, 6.29], [14.06, 8.42, 11.39], [9.05, 13.73, 8.54]]}}, "density": {"method": "The volume that VASP's r²SCAN+rVV10 gave after the learned potential's quench.", "known_error": "It was about 4% under the measured density in 32 chalcogenide glasses and films.", "g_per_cm3": 4.45}, "thermal_conductivity": {"method": "Calculated by the harmonic theory of Allen and Feldman, in r²SCAN+rVV10 without spin, by our plane-wave PAW DFT code. That relaxed the cell's atoms again at its volume, to 0.003 eV/Å, and found its force constants by perturbation theory, at 300 eV and Γ. They were interpolated to 4×4×4 wavevectors, with the long-ranged forces of the Born charges. A mode's diffusivity sums its couplings to the others by the heat flux, and we gave that sum's delta function a Gaussian's standard deviation of 0.42 meV, which is four spacings of the lower half of the modes. The modes have Bose–Einstein statistics, and the structure is frozen at every temperature. Anharmonicity, the long free paths of sound waves, any electrons' heat and a film's interfaces are left out.", "known_error": "It usually reads low, and it failed its check on changes. For about 35 chalcogenide glasses and films at room temperature, it gave a median of about 0.75 of the measured value, and 0.6 to 1.15 for eight in ten. Most bulk selenides read about 0.7, as did Ge₂Sb₂Te₅, the best-measured film, while one laboratory's films and two Te-rich glasses mostly read high. It followed the changes among bulk Ge–Ga–Se glasses, but among like tellurides it did worse than assuming none. Other temperatures are unchecked, and many such glasses soften or crystallise below 600 K.", "at_300_k_w_per_m_k": 0.148, "along_x_y_and_z_at_300_k_w_per_m_k": [0.154, 0.174, 0.115], "by_temperature_w_per_m_k": {"100 K": 0.133, "150 K": 0.141, "200 K": 0.145, "250 K": 0.147, "300 K": 0.148, "400 K": 0.149, "500 K": 0.149, "600 K": 0.15}}, "dielectric_response": {"method": "Perturbation theory in r²SCAN+rVV10 by our DFT code, on one shifted k-point, with the ions' part from the harmonic modes at Γ. One soft mode can dominate that part in a cell.", "known_error": "These weren't checked against measurements, and defect levels in a quenched cell's gap can inflate them. In 99 chalcogenide cells the electronic constant was a median 6% above that of a method in VASP, and the static one 9%. In this cell, the program warned that the k-points may be too few for this response.", "electronic_dielectric_constant": 8.25, "static_dielectric_constant": 11.3, "mean_born_charges_e": {"As": 0.89, "Ge": 2.35, "Se": -1.29}}, "run_times": ["r²SCAN+rVV10 relaxation, perturbation theory with a field and Allen–Feldman sums in our DFT code (100 atoms): 919 s on 16 vCPUs (AMD EPYC)."]}